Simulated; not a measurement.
{"formula": "Sr2CdTeO6", "space_group": "P2_1/c", "property": "barrier to an ion's migration", "of": {"ion": "Sr", "charge": 2, "mechanism": "interstitial", "path": "the easiest"}, "method": {"name": "a search for hops in the learned potential PET-MAD, which gave no path to be calculated in r²SCAN", "program": "UPET 0.3.1 and ASE 3.30", "known_error": "For insulators' own interstitials we have compared only four barriers with measurements, and plain r²SCAN was 0.2 to 0.4 eV too low for F in three fluorites, and 0.06 for Ag in AgBr."}, "notes": ["The search ran in the learned potential PET-MAD, in a supercell of 80 atoms that repeats every 11.5 Å, with the crystal's lattice held. The interstitial and its saddles were then relaxed again in a cell of 320 atoms (16.4 Å), whose energies are given. The potential has no notion of charge.", "Within one search, any second potential only recalculates the energies, with no atom moved, and its figures aren't given here.", "The values leave out spin–orbit coupling.", "The remaining notes are on the crystal's structure and ground state.", "The gap in r²SCAN is typically 20 to 30% too narrow, by our tests."], "structure": {"cell": {"a": 5.77, "b": 5.847, "c": 10.006, "beta": 125.3}, "sites": [["Sr", "4e", 0.2409, 0.0397, 0.7494], ["Cd", "2a", 0, 0, 0], ["Te", "2d", 0.5, 0, 0.5], ["O", "4e", 0.1927, 0.1903, 0.4613], ["O", "4e", 0.2685, 0.7318, 0.4544], ["O", "4e", 0.351, 0.0253, 0.2711]], "relaxed_in": "r²SCAN", "starting_structure": "a calculated one from the Open Quantum Materials Database"}, "values": {"barrier_eV": null}, "ground_state": {"method": "r²SCAN", "program": "dft", "energy_above_hull_meV_per_atom": 0, "magnetic_order": "none"}, "notes_on_the_results": {"notes": ["No barrier is given, since in the learned potential PET-MAD the extra Sr takes a site of Cd and pushes that atom out, which would then move on in its place.", "The interstitial can rest in several forms. Form A is at (0.05, 0.96, 0.03), with 6 O at 2.27 to 2.59 Å and 1 Cd at 2.83 Å (1 atom of Cd has moved 2.5 Å). Form B, which is 0.77 eV higher, is at (0.63, 0.17, 0.27), with 7 O at 2.33 to 2.67 Å, 2 Cd at 3.02 to 3.27 Å, 2 Te at 3.05 to 3.09 Å and 2 Sr at 2.62 to 3.04 Å.", "Energies are counted from the interstitial's lowest form. The interstitial's lowest hops are one from form A to form B, of 2.42 Å, with its saddle at 0.93 eV; one from form A to form B, in which 2 atoms move together, by 3.48 and 2.71 Å, at 1.20 eV; one from form A to form B, in which 2 atoms move together, by 4.05 and 3.48 Å, at 1.21 eV; one from form A to form B, in which 2 atoms move together, by 4.03 and 3.42 Å, at 1.22 eV; one from form A to form A, in which 2 atoms move together, by 3.48 and 3.42 Å, at 1.22 eV. Of 38 candidate hops, 14 were followed to a saddle. The search dropped 2 of the 38 beforehand, for lying over about 5 eV halfway or for sliding to another resting place.", "As the potential relaxes them, without DFT, the hops that it followed to a saddle cross the crystal along a at 1.20 eV, which fails a check and may be far off. That figure doesn't count as a value. As the potential relaxes it, a form of the interstitial has equivalent places 0.7 Å apart, which the search counts as one. No saddle was sought for the step between them, so if the path needs that step, the barrier may be higher. Halfway along, and roughly relaxed by the potential in the smaller cell, one hop whose saddle wasn't reached lies at 0.80 eV. The search broke down there, so that is no result. Its band had its highest image at 3.20 eV when given up, which is no result either. Every barrier, place, length and energy here, but the perfect crystal's, comes from structures that the learned potential relaxed and DFT didn't."]}, "run_times": {"this_property": ["The learned potential PET-MAD, relaxations and nudged elastic bands for an interstitial's hops, then single points of the smaller cell in PET-OMat (81 atoms, at least 14 paths, minima and saddles relaxed again with 321 atoms): 4.9 h on 16 vCPUs (AMD EPYC)."]}}